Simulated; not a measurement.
{"material": "amorphous Si₆₀C₄₀ at 2.468 g/cm³", "family": "covalent amorphous films", "design": {"base": "C", "second": "Si", "second_percent": 60, "third": null, "third_percent": 0, "fourth": null, "fourth_percent": 0, "packing": 98}, "nominal_atomic_percent": {"C": 40.0, "Si": 60.0}, "method": "One cell of this glass, which learned potentials quenched from the melt and DFT then relaxed. One cell's values scatter about the glass's. Springs hindered gas molecules from forming while it was hot, and where there is Si they also hinder any O from bonding to C or H. The density is an input. So fast a quench leaves far more dangling bonds than a real film has, and the composition may really crystallise or unmix. VASP then calculated the cells in r²SCAN+rVV10 at one k-point, without spin. A cell counts as relaxed if no force is over 0.15 eV/Å. A learned potential proposes how the ions follow a strain or a field, and directions in which it slides are pinned. That can leave one cell's modulus a fifth too high. The moduli are Voigt's averages, an upper bound. Neighbours are counted within 0.4 Å of the sum of their covalent radii but not across four-membered rings, and their means are over the atoms other than hydrogen. The mean bond length averages each kind of bond's median, and leaves out bonds to hydrogen. The formation energy is from the elements' crystals and molecules, whose runs had their own cutoff and k-meshes, with no correction. The electrons' responses are plain r²SCAN's. The spectrum is of independent electrons on a finer mesh, with the empty bands raised by HSE06's shift. The index is at 633 nm, from ε∞ in a finite field, with that spectrum's dispersion. A defect's absorption can pull a cell's index below √ε∞.", "check_against_measurements": {"summary": "Against measurements on deposited films, at their measured densities, this method's mean error, and its root-mean-square error in a change, were: Young's modulus 15% high and 31% (9 cases, and 4 with no value); index 31% high and 76% (10 cases, and 7 with no value); dielectric constant κ 4% low and 23% (13 cases, and 1 with no value). Over amorphous materials of all sorts, they were 1% high and 2% for 50 bond lengths, and 1% high and 13% for 53 coordination numbers. The index did no better than predicting no change. No formation energy or thermal conductivity was compared.", "properties": {"Young's modulus": {"bar": "missed, with an error in a change of 31%, against a bar of 22% and 143% for predicting no change", "least_change_taken_as_resolved": "37%"}, "dielectric constant κ": {"bar": "missed, with an error in a change of 23%, against a bar of 15% and 40% for predicting no change", "least_change_taken_as_resolved": "27%"}, "mean bond length": {"bar": "missed, with an error in a change of 2.7% among films, against a bar of 2% and 22% for predicting no change", "least_change_taken_as_resolved": "4%"}, "mean coordination number": {"bar": "missed, with an error in a change of 13% (15% among films), against a bar of 10% and 69% for predicting no change", "least_change_taken_as_resolved": "17%"}}, "failed": {"refractive index": "an error in a change of 76%, against a bar of 3.5% and 18% for predicting no change"}}, "atoms_in_the_cell": {"C": 40, "Si": 60}, "density_g_per_cm3": 2.468, "youngs_modulus_gpa": 183.09, "mean_coordination": 3.9, "mean_bond_length_angstrom": 2.024, "formation_energy_ev_per_atom": 0.249, "pressure_gpa": -8.077, "bulk_modulus_gpa": 81.564, "shear_modulus_gpa": 81.31, "electronic_dielectric_constant": 11.353, "hse06_gap_between_levels_at_gamma_ev": 0.901, "failures": [], "structure_from_the_learned_potential": {"cubic_cell_side_angstrom": 11.337, "positions_angstrom": {"C": [[2.643, 7.597, 1.45], [2.84, 10.415, 0.007], [1.608, 5.425, 3.434], [6.916, 6.412, 5.105], [10.855, 2.857, 3.126], [9.813, 5.588, 4.128], [4.863, 7.884, 6.788], [2.447, 4.844, 0.124], [1.223, 7.458, 10.11], [0.399, 3.774, 5.783], [0.63, 9.924, 5.772], [2.224, 10.517, 3.019], [9.632, 0.603, 10.422], [10.115, 8.665, 0.09], [6.882, 6.806, 8.586], [5.569, 6.333, 0.303], [9.279, 8.256, 5.324], [10.39, 11.193, 3.89], [4.348, 10.82, 7.224], [0.529, 6.792, 5.975], [9.536, 5.524, 7.24], [11.072, 3.161, 0.072], [2.755, 8.012, 4.532], [2.051, 1.918, 1.48], [1.249, 4.699, 8.471], [2.432, 8.277, 7.588], [8.555, 4.503, 1.219], [1.503, 1.891, 9.885], [0.074, 0.037, 1.072], [3.147, 5.381, 6.128], [8.414, 7.446, 2.197], [11.041, 5.804, 1.393], [0.075, 8.203, 3.219], [9.861, 5.664, 9.892], [4.357, 8.61, 9.889], [3.938, 5.925, 9.04], [6.166, 4.996, 2.948], [10.201, 2.765, 8.3], [10.474, 8.275, 8.303], [0.769, 10.447, 9.171]], "Si": [[9.818, 4.505, 5.68], [10.663, 4.622, 8.507], [1.683, 3.077, 0.022], [1.625, 5.871, 1.55], [8.171, 2.806, 5.558], [8.329, 2.241, 8.008], [9.422, 9.87, 7.903], [0.07, 11.017, 7.331], [8.248, 5.627, 8.759], [4.731, 9.724, 0.009], [10.102, 4.783, 0.15], [0.095, 1.975, 1.536], [4.5, 8.468, 5.034], [1.984, 8.645, 2.953], [10.566, 9.385, 4.562], [9.856, 11.029, 2.095], [9.952, 4.545, 2.605], [0.998, 8.637, 8.681], [4.462, 4.021, 6.333], [4.39, 4.747, 0.165], [8.528, 9.129, 1.125], [4.076, 9.147, 8.004], [10.229, 7.211, 6.777], [4.581, 4.11, 8.969], [10.571, 7.439, 10.037], [8.299, 0.056, 9.227], [7.942, 9.18, 6.264], [5.374, 6.969, 9.791], [6.603, 7.342, 6.825], [2.519, 8.467, 11.074], [3.261, 0.432, 4.078], [5.353, 6.626, 3.692], [4.822, 10.722, 5.492], [5.278, 3.601, 1.984], [10.379, 7.542, 1.715], [3.583, 6.712, 7.387], [2.23, 0.111, 9.804], [1.913, 11.325, 1.388], [8.502, 6.988, 4.154], [2.378, 2.948, 8.581], [1.014, 11.157, 4.392], [6.516, 4.587, 4.807], [3.094, 2.475, 2.958], [3.696, 0.829, 8.143], [7.407, 3.123, 0.587], [10.868, 2.016, 9.923], [7.264, 5.889, 1.584], [4.645, 7.623, 1.464], [8.446, 0.969, 0.6], [0.172, 6.499, 4.157], [2.154, 5.798, 9.769], [10.829, 10.516, 10.819], [1.628, 8.349, 5.96], [1.127, 3.629, 4.007], [1.353, 5.155, 6.632], [3.103, 6.141, 4.402], [10.024, 1.635, 4.504], [7.01, 3.649, 9.464], [6.983, 10.582, 11.199], [11.138, 2.113, 6.664]]}}, "structure_relaxed_by_dft": {"cubic_cell_side_angstrom": 11.337, "positions_angstrom": {"C": [[2.658, 7.592, 1.461], [2.841, 10.43, 0.016], [1.619, 5.44, 3.441], [6.815, 6.489, 5.025], [10.866, 2.861, 3.137], [9.791, 5.586, 4.12], [4.829, 7.932, 6.801], [2.45, 4.832, 0.137], [1.229, 7.448, 10.119], [0.414, 3.766, 5.788], [0.623, 9.906, 5.783], [2.204, 10.506, 3.036], [9.639, 0.602, 10.432], [10.105, 8.655, 0.083], [6.861, 6.803, 8.532], [5.578, 6.34, 0.316], [9.26, 8.244, 5.325], [10.406, 11.186, 3.89], [4.386, 10.853, 7.21], [0.535, 6.779, 5.969], [9.553, 5.512, 7.226], [11.063, 3.165, 0.083], [2.789, 8.038, 4.528], [2.033, 1.916, 1.504], [1.275, 4.67, 8.471], [2.426, 8.293, 7.591], [8.561, 4.5, 1.197], [1.506, 1.879, 9.906], [0.073, 0.026, 1.069], [3.16, 5.397, 6.127], [8.412, 7.445, 2.193], [11.049, 5.804, 1.398], [0.07, 8.197, 3.23], [9.862, 5.656, 9.878], [4.336, 8.626, 9.91], [3.947, 5.931, 9.04], [6.186, 4.933, 2.917], [10.207, 2.745, 8.301], [10.473, 8.273, 8.292], [0.737, 10.423, 9.21]], "Si": [[9.83, 4.503, 5.666], [10.667, 4.609, 8.503], [1.67, 3.073, 0.044], [1.637, 5.87, 1.557], [8.182, 2.813, 5.547], [8.334, 2.225, 7.983], [9.419, 9.87, 7.895], [0.079, 11.007, 7.342], [8.252, 5.626, 8.736], [4.726, 9.771, 0.017], [10.111, 4.789, 0.144], [0.072, 1.97, 1.542], [4.32, 8.765, 5.228], [1.971, 8.646, 2.947], [10.568, 9.371, 4.572], [9.856, 11.024, 2.101], [9.961, 4.544, 2.598], [0.992, 8.632, 8.695], [4.429, 3.966, 6.269], [4.408, 4.721, 0.171], [8.526, 9.109, 1.1], [4.053, 9.177, 8.039], [10.235, 7.201, 6.775], [4.572, 4.099, 9.105], [10.577, 7.426, 10.032], [8.316, 0.046, 9.22], [7.934, 9.202, 6.26], [5.369, 6.991, 9.792], [6.557, 7.38, 6.783], [2.547, 8.463, 11.068], [3.286, 0.382, 4.104], [5.325, 6.467, 3.613], [5.12, 10.907, 5.464], [5.32, 3.536, 1.945], [10.374, 7.535, 1.723], [3.582, 6.724, 7.395], [2.195, 0.09, 9.815], [1.908, 11.33, 1.405], [8.479, 6.998, 4.125], [2.417, 2.926, 8.61], [1.031, 11.142, 4.409], [6.508, 4.574, 4.805], [3.109, 2.436, 2.97], [3.476, 0.785, 8.004], [7.436, 3.1, 0.558], [10.882, 2.017, 9.936], [7.279, 5.876, 1.562], [4.654, 7.647, 1.475], [8.466, 0.979, 0.613], [0.161, 6.494, 4.15], [2.159, 5.787, 9.782], [10.824, 10.508, 10.818], [1.612, 8.338, 5.969], [1.141, 3.637, 4.006], [1.369, 5.149, 6.636], [3.115, 6.158, 4.416], [10.036, 1.635, 4.524], [7.023, 3.649, 9.428], [6.994, 10.602, 11.178], [11.153, 2.096, 6.667]]}}, "run_times": ["melt and quenches on learned NEPs in LAMMPS, and an anneal on PET-MAD-S 1.6, 6 runs (100 atoms): 2,309 to 2,475 s each on 4 vCPUs (Intel Xeon).", "r²SCAN+rVV10 relaxation in VASP, 6 runs (100 atoms): 365 to 1,337 s each on 16 vCPUs (AMD EPYC, Intel Xeon).", "r²SCAN response to a field in VASP, with no result, 2 runs: 38 to 41 s each on 16 vCPUs (Intel Xeon).", "r²SCAN+rVV10 elastic constants in VASP, 5 runs (100 atoms): 676 to 916 s each on 16 vCPUs (AMD EPYC, Intel Xeon).", "HSE06 levels in VASP, 4 runs (100 atoms): 92 to 646 s each on 16 vCPUs (AMD EPYC, Intel Xeon).", "r²SCAN optical spectrum in VASP, 4 runs (100 atoms): 256 to 486 s each on 16 vCPUs (AMD EPYC, Intel Xeon).", "r²SCAN response to a field in VASP, 2 runs (100 atoms): 691 to 2,301 s each on 16 vCPUs (AMD EPYC, Intel Xeon).", "r²SCAN+rVV10 force constants in VASP, 2 runs (100 atoms): 611 to 873 s each on 16 vCPUs (AMD EPYC)."]}